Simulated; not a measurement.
{"formula": "Sr2Sb2O7", "space_group": "Imma", "property": "barrier to an ion's migration", "of": {"ion": "Sr", "charge": 2, "mechanism": "vacancy", "path": "the easiest"}, "method": {"name": "r²SCAN in a supercell, on paths from nudged elastic bands in the learned potential PET-MAD", "program": "The DFT code, with UPET 0.3.1 and ASE 3.30 for the paths", "known_error": "For doubly charged ions in crystals without moments we have compared only four barriers with measurements, which plain r²SCAN missed by 0.1 to 0.3 eV, three of them too low."}, "notes": ["The barrier is the least energy, above the lowest form of one isolated vacancy, at which the hops that were found join into an endless path. The energy to make the vacancy, its binding to other defects, and zero-point motion are left out.", "The supercell has 88 atoms and repeats every 10.7 Å, with the crystal's lattice held. The vacancy is made by removing Sr²⁺, against a uniform background charge, so no polaron goes with it.", "The potential's own figures and the size corrections come from structures that the learned potential PET-MAD relaxed and DFT didn't. The potential was trained on r²SCAN, and has no notion of charge.", "Each energy has its own size correction, for the strain between the defect and its periodic copies, which the potential finds in a cell of 176 atoms. By a sum over point charges, the charge's interaction with its copies makes the barrier too high by about 0.6 eV divided by the static permittivity, which wasn't calculated.", "An element's sites are numbered in the order in which the structure lists them.", "The search follows a limited number of forms and hops, and can miss a lower path.", "Fixed settings of the search for hops, unless a run says otherwise: BFGS relaxes the defect's forms to 0.015 eV/Å or for 150 steps, whichever comes first. Each hop is first relaxed halfway along, in up to 5 of the roomiest ways past the atoms in between. Only hops that may bear on a barrier, and a few more, get a band, by one of those ways. Another way gets one only if its middle lies below that band's top, so a lower way can be missed. A band starts with 5 to 9 images between its ends, and has springs of 1 eV/Å² and the improved tangent. FIRE moves it to 0.3 eV/Å or for 25 steps, and then, with its top image climbing and looser limits for the others, to 0.04 eV/Å or for 80 steps. A band that passes a resting place is split there. A top image that hasn't settled is then moved on its own, by BFGS. A hop is given up if its ends relax to other places, if over 0.12 eV/Å is left on its top image, or if an atom jumps over 2.2 Å between images. In a larger cell BFGS relaxes each form and saddle to 0.01 eV/Å or for 110 steps, with a saddle kept from moving along its unstable mode, or along its band if none is found. It counts as lost there if its fastest atom's distance to one of its 4 nearest neighbours changes by over 0.3 Å. Any band still running 120 minutes into the search is stopped, and so is any relaxation at 180 minutes.", "Fixed settings of the denser bands in PET-MAD: up to 12 hops that still have no saddle, and may decide the easiest path or the barrier that was asked for, get such bands from two starts, and keep the lower. Those have 7 to 35 images between their ends, whatever number the run has set, and springs of 5 eV/Å². FIRE moves them whole for up to 250 steps, and only then do their top images climb, by BFGS. They are given up 220 minutes into the search, and in this potential the search's other two limits on time are 180 minutes longer than usual.", "Fixed settings of DFT's correction of a hop: it takes up to 10 quasi-Newton steps, which start from the potential's force constants and move no atom over 0.2 Å. They end once the next is predicted to change the energy by under 0.02 eV, or 0.06 after the last that is allowed, and that change is added. A saddle whose first forces reach 0.15 eV/Å (rms) is also tested by a step off it, if any step is left.", "The values leave out spin–orbit coupling.", "The remaining notes are on the crystal's structure and ground state.", "The gap in r²SCAN is typically 20 to 30% too narrow, by our tests."], "values": {"barrier_eV": 1.73, "path_crosses_the_crystal": "in all three directions", "hops_calculated_in_DFT": [{"between": "Sr2 and Sr1", "length_Å": 3.74, "direction": "along ⟨111⟩", "saddle_above_the_lowest_form_eV": 1.73}], "neighbours_of_the_moving_ion": {"at_the_limiting_saddle": "2 O at 2.20 to 2.35 Å, 3 more O at 2.60 to 2.66 Å and 3 Sb at 3.17 to 3.69 Å", "nearest_other_atom_there": "O at 3.32 Å", "nearest_O_there_had_they_not_moved": "1.69 to 1.84 Å", "nearest_O_when_it_is_on_its_lattice_site": "6 at 2.37 to 2.60 Å"}, "size_correction_in_the_barrier_eV": -0.04, "by_the_learned_potential_alone": {"barrier_eV": 1.73, "energies_along_the_limiting_hop_without_size_correction_eV": [0.0, 0.23, 0.82, 1.48, 1.78, 1.44, 0.85, 0.36, 0.16], "limiting_hop_bows_by_Å": 0.2}}, "structure": {"cell": {"a": 7.483, "b": 10.4, "c": 7.713}, "sites": [["Sr", "4a", 0, 0, 0], ["Sr", "4c", 0.25, 0.25, 0.25], ["Sb", "4b", 0, 0, 0.5], ["Sb", "4d", 0.25, 0.25, 0.75], ["O", "4e", 0, 0.25, 0.8467], ["O", "8h", 0, 0.0913, 0.2819], ["O", "16j", 0.203, 0.1188, 0.5695]], "relaxed_in": "r²SCAN", "starting_structure": "a calculated one from the Materials Project"}, "ground_state": {"method": "r²SCAN", "program": "dft", "energy_above_hull_meV_per_atom": 0, "magnetic_order": "none"}, "notes_on_the_results": {"notes": ["As the potential relaxes it, without DFT, the vacancy is lowest at Sr2. It is 0.21 eV higher at Sr1.", "For the vacancy, DFT's energy is that of a structure which the potential relaxed and DFT didn't, since DFT's forces on it were already small.", "On the potential's vacancy and saddle, r²SCAN found forces of 0.07 eV/Å (rms). Relaxing the saddle in r²SCAN moved atoms by up to 0.05 Å. That took 1 step for the saddle.", "Of 4 candidate hops, the potential has a finished band for 2. The search dropped 1 of the 4 beforehand, for lying over about 5 eV halfway or for sliding to another resting place. With no correction for the cell's size, it has the limiting hop's top at 1.78 eV. The lowest hop that this calculation left to the potential is one from Sr2 to Sr2, of 3.74 Å along a, with its top at 2.51 eV. Those with no finished band include one from Sr1 to Sr1, of 5.20 Å along b, whose roughly relaxed middle lies at 4.97 eV.", "In the supercell the potential has 1.78 eV for the saddle that limits its own easiest path, and on the same structures, with no atom moved, a second potential, PET-OMat, has 1.63 eV."]}, "run_times": {"this_property": ["The learned potential PET-MAD, relaxations and nudged elastic bands for a vacancy's hops, then single points of the smaller cell in PET-OMat (87 atoms, at least 2 paths, minima and saddles relaxed again with 175 atoms): 2.9 min on 16 vCPUs (Intel Xeon).", "The learned potential PET-MAD, finite-difference Hessian to precondition DFT's steps, 2 runs (87 atoms): 69 to 71 s each on 4 vCPUs (AMD EPYC).", "r²SCAN single point, 3 runs (87 atoms, 1 k-point, charged cell): 38 to 44 s each on 4 vCPUs (Intel Xeon), summing to 2.0 min.", "Together these used 64 vCPU-minutes."]}}